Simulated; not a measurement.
{"formula": "C8H18N2O12Se2V2", "space_group": "P-1", "property": "band gap and magnetic moments under pressure", "method": {"name": "r²SCAN+U+rVV10 (U = 1 eV on V), from cells of slightly less and more volume with the shape and atoms relaxed, at 0 K", "program": "dft", "known_error": "In our tests of r²SCAN on nine mostly stiff crystals without moments, the gap's dE/d ln V was on average 1.0 eV from the measured one and its dE/dP 7 meV per GPa, though a soft crystal's error per GPa can be many times that, and those tests say nothing of a magnet's slopes."}, "notes": ["Its molecules, chains or layers are only weakly bound to one another, so the modulus, and any slope per GPa, is rough.", "The remaining notes are on the crystal's structure and ground state.", "r²SCAN+U+rVV10 can choose the wrong magnetic order, or give one to a crystal that really has none.", "A U can give moments to a compound with one d electron that really has none, as it does the metal SrVO₃, and VO₂, whose ions really pair."], "caution": "Some of these results are doubtful; see the notes after them.", "structure": {"cell": {"a": 6.26, "b": 8.303, "c": 9.215, "alpha": 91.53, "beta": 105.66, "gamma": 107.88}, "sites": [["N", "2i", 0.0326, 0.0472, 0.2085], ["H", "2i", 0.0355, 0.8412, 0.0723], ["H", "2i", 0.0328, 0.1726, 0.1947], ["H", "2i", 0.18, 0.1783, 0.7375], ["H", "2i", 0.2264, 0.9854, 0.6808], ["H", "2i", 0.2622, 0.0388, 0.0827], ["H", "2i", 0.1932, 0.1217, 0.4414], ["H", "2i", 0.2373, 0.9365, 0.3684], ["H", "2i", 0.3356, 0.074, 0.8744], ["H", "2i", 0.3918, 0.1458, 0.331], ["V", "2i", 0.2496, 0.604, 0.8093], ["C", "2i", 0.0537, 0.5926, 0.4863], ["C", "2i", 0.0763, 0.9789, 0.0715], ["C", "2i", 0.1953, 0.0562, 0.7696], ["C", "2i", 0.2296, 0.0635, 0.3474], ["O", "2i", -0.0039, 0.6279, 0.3539], ["O", "2i", 0.0671, 0.3777, 0.1979], ["O", "2i", 0.1925, 0.6943, 0.6011], ["O", "2i", 0.227, 0.4454, 0.9648], ["O", "2i", 0.3979, 0.785, 0.9093], ["O", "2i", 0.4883, 0.5283, 0.7533], ["Se", "2i", 0.2823, 0.5289, 0.1482]], "relaxed_in": "r²SCAN+U+rVV10 (U = 1 eV on V)", "starting_structure": "a measured one from the Crystallography Open Database"}, "values": {"gap_slope_with_pressure_meV_per_GPa": null, "gap_slope_with_log_volume_eV": null, "least_direct_gap_slope_with_log_volume_eV": null, "log_moment_slope_with_log_volume": 0.1, "hydrostatic_bulk_modulus_GPa": 21.9}, "ground_state": {"method": "r²SCAN+U+rVV10", "program": "dft", "energy_above_hull_meV_per_atom": 220, "band_gap_eV": 2.45, "magnetic_order": "antiferromagnetic"}, "notes_on_the_results": {"notes": ["With 2% less and more volume (steps of 0.02 in ln V), and the shape and atoms relaxed, in the same magnetic order, the pressure changes by +0.43 and −0.45 GPa, which is a bulk modulus of 21.9 GPa. Each 1% of volume changes a by 0.33%, b by 0.42% and c by 0.56%, and the angles too.", "The r²SCAN+U+rVV10 gap changes by −42 meV when squeezed and by +16 meV when stretched. Those make no single slope. The squeezed side alone gives a dE/d ln V of 2.09 eV and the stretched side 0.78, and neither counts as a result.", "The least direct gap changes by −17 meV when squeezed and by +7 meV when stretched. Those make no single slope. The squeezed side alone gives a dE/d ln V of 0.84 eV and the stretched side 0.33, and neither counts as a result.", "The integral of the spin density's size, which is 0.06 μB per atom, changes by −0.19% when squeezed and by +0.22% when stretched, so d ln m/d ln V is 0.10."]}, "run_times": {"this_property": ["r²SCAN+U+rVV10 relaxation in a fixed cell, 11 runs (44 atoms, 96 k-points, spin-polarised): from 2.8 min (5 steps) to 6.3 min (9 steps) on 16 vCPUs (AMD EPYC), summing to 49 min.", "r²SCAN+U+rVV10 single point with band energies, 3 runs (44 atoms, 96 k-points, spin-polarised): from 96 s (bands at 77 k-points) to 1.9 min (bands at 46 k-points) on 16 vCPUs (AMD EPYC), summing to 5.3 min.", "Together these used 14 vCPU-hours."]}}